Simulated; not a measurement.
{"formula": "NH4NaNi3(P2O7)2·2H2O", "space_group": "C2/c", "property": "relaxed structure and formation energy", "method": {"name": "r²SCAN+U (U = 2.4 eV on Ni)", "program": "dft", "known_error": "On oxides and halides with a U in our tests, it missed measured formation enthalpies by 0.03 eV per atom and volumes by 1% on average. Its competing phases and elements may have used any of our builds. Put on one zero, their energies agreed within 0.13 meV per atom in nine of ten, but about one magnetic run in fifty ended in another state."}, "notes": ["The hull is built from a list of measured and predicted phases of these elements, in the same method. Most of those were relaxed by a learned potential and then loosely by DFT, which in a few left the potential's cell as it was.", "The energies of the metals with a U, and of O₂, F₂ and Cl₂, each have a shift that is fitted to measured formation enthalpies.", "The formation energy leaves out zero-point energy, which matters with so much hydrogen, and in our tests those of compounds rich in N–H bonds lay 0.06 to 0.19 eV per atom below their measured enthalpies.", "A label such as Ni1 counts that element's sites, in the structure's order.", "Our list of phases has no other structure of this formula, so none was compared.", "In our tests on oxides of divalent Mn or Ni, the gap in r²SCAN with a U was mostly too narrow, by up to 1.8 eV.", "r²SCAN+U can choose the wrong magnetic order, or give one to a crystal that really has none."], "caution": "Some of these results are doubtful; see the notes after them.", "values": {"formation_energy_eV_per_atom": -1.766, "energy_above_hull_meV_per_atom": 0, "band_gap_eV": 4.53, "gap_is_direct": true, "least_direct_gap_eV": 4.53, "density_g_per_cm3": 3.03, "volume_Å3_per_atom": 10.0, "magnetic_order": "antiferromagnetic", "kind_of_order_is_decided_in_this_method": false, "net_moment_μB_per_formula_unit": 0.0, "dimensions_of_bonding": 3, "is_polar": false, "nearest_neighbours_Å": {"O–H": 0.98, "N–H": 1.02, "P–O": 1.51, "Ni–O": 2.04, "Na–O": 2.22}, "neighbours": {"Na": "4 O (2 at 2.22 and 2 at 2.28 Å) [NaO₄ tetrahedron, angles 98 to 125°]", "Ni1 and Ni2": "6 O at 2.04 to 2.15 Å [NiO₆ octahedron, angles 76 to 98°]", "P1 and P2": "4 O at 1.51 to 1.63 Å", "O1": "1 P at 1.51 Å and 1 Na at 2.28 Å", "O2": "1 P at 1.51 Å, 1 Ni at 2.04 Å and 1 Na at 2.22 Å", "O3": "2 H at 0.98 and 0.99 Å (106° apart) and 1 Ni at 2.04 Å", "O4": "2 P at 1.63 Å (127° apart)", "O5, O7 and O8": "1 P at 1.52 to 1.53 Å and 2 Ni at 2.04 to 2.15 Å", "O6": "1 P at 1.51 Å and 1 Ni at 2.15 Å (P–O–Ni 125°)", "N": "4 H (2 at 1.02 and 2 at 1.04 Å)", "H1": "1 N at 1.04 Å, facing 1 O at 1.82 Å (N–H···O 162°)", "H2": "1 N at 1.02 Å, facing 1 O at 2.09 Å (N–H···O 153°)", "H3": "1 O at 0.98 Å, facing 1 O at 1.77 Å (O–H···O 166°)", "H4": "1 O at 0.99 Å, facing 1 O at 1.73 Å (O–H···O 166°)"}, "shortest_distances_of_other_pairs_Å": {"Ni–Ni": 3.13, "Na–Ni": 3.6}, "lowest_mixture_of_other_formulas": [{"formula": "NH4NiPO4·H2O", "space_group": "Pmn2_1", "share_of_atoms": 0.424, "formation_energy_eV_per_atom": -1.335, "structure_is_from": "the Materials Project"}, {"formula": "NaNiHP2O7", "space_group": "P-1", "share_of_atoms": 0.364, "formation_energy_eV_per_atom": -2.164, "structure_is_from": "the Materials Project"}, {"formula": "Ni2P2O7", "space_group": "P2_1/c", "share_of_atoms": 0.111, "formation_energy_eV_per_atom": -2.1, "structure_is_from": "the Materials Project"}, {"formula": "NiHPO4·H2O", "space_group": "R-3", "share_of_atoms": 0.101, "formation_energy_eV_per_atom": -1.672, "structure_is_by_analogy": true}], "energy_above_that_mixture_meV_per_atom": -10}, "measured": ["Measured at an unlisted temperature: a = 18.989 Å, b = 7.976 Å, c = 9.111 Å and β = 108.39° (Liu et al., Solid State Sciences 6, 1375, 2004; COD 1534647). The relaxed volume is 0.8% larger. In the measured cell, the relaxed fractional coordinates put every atom but H within 0.12 Å of its measured place, and every H within 0.35 Å. A measured place of H is often rough, above all where it was found with X-rays, which hardly see H and put it too near the atom that it is bonded to.", "Measured: volume 9.92 Å³/atom (diffraction)."], "structure": {"cell": {"a": 19.021, "b": 7.99, "c": 9.135, "beta": 108.12}, "sites": [["Na", "4e", 0, 0.5397, 0.25], ["Ni", "4c", 0.25, 0.25, 0], ["Ni", "8f", 0.1849, 0.3882, 0.4338], ["P", "8f", 0.1007, 0.3155, 0.0888], ["P", "8f", 0.1995, 0.047, 0.2429], ["O", "8f", 0.0253, 0.304, 0.9685], ["O", "8f", 0.1004, 0.4107, 0.232], ["O", "8f", 0.1147, 0.2553, 0.5185], ["O", "8f", 0.1194, 0.1215, 0.1421], ["O", "8f", 0.1608, 0.3761, 0.0223], ["O", "8f", 0.1827, 0.1221, 0.7979], ["O", "8f", 0.2301, 0.1734, 0.3714], ["O", "8f", 0.2447, 0.0438, 0.1314], ["N", "4e", 0, 0.957, 0.25], ["H", "8f", 0.015, 0.1204, 0.8462], ["H", "8f", 0.044, 0.0293, 0.2473], ["H", "8f", 0.0645, 0.2888, 0.5137], ["H", "8f", 0.1401, 0.225, 0.6268]], "relaxed_in": "r²SCAN+U (U = 2.4 eV on Ni)", "before_relaxation": {"source": "a measured one from the Crystallography Open Database", "space_group": "C2/c", "cell": {"a": 18.989, "b": 7.976, "c": 9.111, "beta": 108.39}, "sites": [["Na", "4e", 0, 0.5387, 0.25], ["Ni", "4c", 0.25, 0.25, 0], ["Ni", "8f", 0.1849, 0.3884, 0.4325], ["P", "8f", 0.1008, 0.3152, 0.0868], ["P", "8f", 0.1995, 0.0479, 0.2422], ["O", "8f", 0.0255, 0.3038, 0.9682], ["O", "8f", 0.1008, 0.409, 0.2307], ["O", "8f", 0.1142, 0.2583, 0.5175], ["O", "8f", 0.1198, 0.1218, 0.1392], ["O", "8f", 0.1606, 0.3759, 0.0207], ["O", "8f", 0.1829, 0.1202, 0.7968], ["O", "8f", 0.23, 0.1732, 0.3719], ["O", "8f", 0.2451, 0.0447, 0.1321], ["N", "4e", 0, 0.9721, 0.25], ["H", "8f", 0.004, 0.108, 0.837], ["H", "8f", 0.036, 0.04, 0.275], ["H", "8f", 0.072, 0.283, 0.511], ["H", "8f", 0.133, 0.227, 0.61]]}}, "notes_on_the_results": {"notes": ["DFT reaches this structure both by itself and after a learned potential has taken the relaxation's first steps. No distortion of lower symmetry was looked for, except any that an order of spins or orbitals brings, so the crystal may be unstable against one.", "Through its 4 O, Na shares corners with 2 Ni and 4 P. Through its 6 O, Ni1 shares edges with 2 Ni, and corners with 6 P. Through its 6 O, Ni2 shares edges with 2 Ni, and corners with 1 Na and 5 P. Through its 4 O, P1 shares corners with 2 Na, 3 Ni and 1 P (P–O–P 127°). Through its 4 O, P2 shares corners with 5 Ni and 1 P (P–O–P 127°). That count leaves out N.", "The formation energy is relative to bcc Na, Ni's fitted energy, black P (measured enthalpies usually start from red P or else from white P, which lies higher), O₂'s fitted energy, N₂ molecules and H₂ molecules.", "The relaxed crystal is itself among the listed phases, one from the Materials Project, and the Materials Project or the COD lists a sample in its space group.", "The magnetic order is undecided, since the lowest states are too close to rank with confidence.", "The gap depends on the order: in r²SCAN+U and on the same k-points, another state, with a net moment of 6.0 μB per formula unit, has a gap that is 0.06 eV narrower.", "Occupations of the d shells' natural orbitals, out of 1 for each spin, with U = 2.4 eV on Ni: Ni1, majority 1.00 × 4, 0.99 and minority 1.00 × 3, 0.13, 0.11; Ni2, majority 1.00 × 5 and minority 1.00 × 3, 0.12, 0.11.", "The band gap is direct, at the zone-boundary point k = (0.5, 0.5, −0.5). The conduction bands are as low at the zone-boundary point k = (1, 0, −0.5), to within 0.01 eV. Here k is in the reciprocal axes of the conventional cell."]}, "run_times": {"relaxation_and_ground_state": ["The learned potential PET-OMat, first guess at the structure, which DFT may not use (66 atoms): 23 s on 4 vCPUs (Intel Xeon).", "r²SCAN+U single point, 5 runs (spin-polarised): from 43 s to 77 s (both of those: 66 atoms, 16 k-points) on 4 vCPUs, summing to 4.6 min.", "r²SCAN+U single point, 16 runs (light settings): from 8 s (66 atoms, 16 k-points) to 32 s (66 atoms, 16 k-points, spin-polarised) on 16 vCPUs (AMD EPYC), summing to 5.5 min.", "r²SCAN+U single point (132 atoms, 8 k-points, spin-polarised, light settings): 4 s on one H100 GPU.", "r²SCAN+U relaxation, 5 runs (66 atoms, spin-polarised): from 30 s (16 k-points, 9 steps) to 2.7 min (60 k-points, 3 steps) on 16 vCPUs, summing to 6.0 min.", "r²SCAN+U relaxation (66 atoms, 12 k-points, spin-polarised, 9 steps): 8 s on one H100 GPU.", "r²SCAN+U single point with band energies (66 atoms, 60 k-points, bands at 86 k-points, spin-polarised): 98 s on 16 vCPUs (AMD EPYC).", "r²SCAN+U single point with band energies (66 atoms, 60 k-points, bands at 111 k-points, spin-polarised): 8 s on one H100 GPU.", "Together these used 3.8 vCPU-hours and 20 s of an H100."]}}